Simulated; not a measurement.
{"step": "Co(CH2CHCH2)(CO)3* + H* → Co(CO)3* + CH3CHCH2*", "covered_by": "H*, 24 in the cell, or 15.4 a nm²", "face": "CoSi(100)", "about": "Part of a network of reactions for the thermal atomic layer deposition of CoSi on itself. The slab was cut from the crystal at rev-vdW-DF2's lattice (a = 4.419 Å), and is 7.5 Å thick, with its lowest 50% of atoms held and Co and Si outermost. In rev-vdW-DF2 it had the lowest surface energy, by only 1 to 3%, of 29 endings of 6 low-index faces that aren't polar, each in its smallest cell, at chemical potentials midway between those of the film's equilibria with its two neighbouring solids. In rev-vdW-DF2's tests of this slab with Cl, CO and an adatom, a finer k-mesh than the energies' moved an energy of adsorption by up to 0.008 eV (0.5%), a wider cell (where the site was the same) by 0.005 eV (0.3%), and more held layers by 0.01 eV (0.7%), where the percentages are of those energies' mean size. The clean slab has no moment in rev-vdW-DF2, but r²SCAN+rVV10 has a magnetic state that is 20 meV an atom lower, which isn't used.", "method": "Plane-wave PAW DFT in our DFT code. rev-vdW-DF2 made the structures and vibrations, from starts that learned potentials proposed, and r²SCAN+rVV10, optB88-vdW and RPBE are single points on those structures. optB88-vdW is close kin to rev-vdW-DF2, so their agreement shows little. RPBE has no dispersion, so it binds large fragments too weakly, to the slab and to each other. A star marks what is adsorbed. Energies are electronic, with no zero-point energy unless they say so. PET-MAD ran with D3 dispersion. The slab is Co64Si64, with its lowest 64 atoms held, in a cell of 1.56 nm² by 25 Å, with a dipole correction. Its k-mesh is 2×2 shifted for structures and 2×2 shifted for energies, which are extrapolated from a Gaussian smearing of 0.2 eV. Each energy had a search for lower electronic states. rev-vdW-DF2's also tested for a magnet, and the other methods have spin only where it found one. In a bond or a structure the slab's atoms are marked (s) and the layer's (l), and z is from the slab's highest atom under the layer alone. Atoms count as bonded within 1.22 times the sum of their covalent radii plus 0.1 Å, and hollows of different stacking aren't told apart. Wavenumbers are with the slab held still, so by the reduced mass the stretch of a bond to one of its atoms is too low, by up to about half where that atom is much the lighter. The layer is held still too, so the stretch of a heavy atom's bond to one of its light atoms can be several times too low. The layer's copies are spectators, and whatever the equation names is added to them. Every structure has that same count, which stay whole on the slab but are arranged anew, and its energy is taken against the layer alone, as its own search arranged it, which needn't be the lowest way. What is added can squeeze the spectators into the rest of a small cell, which can cost more than on a wide face at this coverage. Only a metal atom that is added, bare or in a complex, may bond to spectators, and not if one of its ligands is their like. Any other bond to one counts as another species, and so as another step. Whether such a layer would form, or last at a process's temperature, isn't tested here. Each reactant and product is at its lowest found, in a cell of its own with the whole layer. But Co(CH2CHCH2)(CO)3* was sought by landing the free molecule, so a lower form may lie behind a barrier. A path may pass through such a form, and the values still count from the given one.", "the_layer_alone_in_rev-vdW-DF2": {"copies_by_their_bonds": {"H to 1 Co and 1 Si": 24}}, "search": "The learned potential PET-MAD began 64 scans, tried tops in 256 further arrangements of the spectators, and refined the lowest. DFT tried 2 of its lowest paths, and a lower one may exist. Moves between sites, of the spectators too, are taken to be faster than the step.", "known_errors": ["Against 15 barriers of small molecules on Ru, Rh, Ir and NiAl, derived from measurements (three are those of functionals that match molecular beams, one of them RPBE), the mean absolute error was 0.41 eV (46% of the mean size) in rev-vdW-DF2, 0.50 (55%) in r²SCAN+rVV10, 0.35 (39%) in optB88-vdW and 0.16 (18%) in RPBE. On average rev-vdW-DF2 put the 7 from the gas 0.56 eV (77%) too low, the 5 splittings on the surface 0.29 eV (31%) too low and the 3 recombinations 0.28 eV (22%) too high. In rev-vdW-DF2, 29 differences between them of over 0.2 eV (0.87 on average) were 58% off, and 86% had the right sign. So rev-vdW-DF2 missed our pass mark (0.2 eV and 25%, with differences under 50% off and 85% right in sign). RPBE met it. Trends between faces are barely tested. No measured case had a halogen, a precursor or a large ligand, or was on Mo or a silicide.", "In all 26 whole reactions that were checked against tabulated enthalpies (of metal halides, carbonyls and RuO₄), all four methods put the way from the gaseous precursor to the film too far uphill, by a mean 1.6 to 1.9 eV a molecule (47% to 57% of the mean size). Their spread doesn't show this error, and how it's shared among the steps is unknown.", "That check is of clean faces. Among spectators only two values were checked, water's binding among O on Ru and CO's barrier to burning among O on Rh (with 0.44 of a layer, against the measured 0.5), and the mean absolute error was 0.18 eV (20% of the mean size) in rev-vdW-DF2, 0.33 (37%) in r²SCAN+rVV10, 0.18 (21%) in optB88-vdW and 0.27 (30%) in RPBE. These are too few for a pass.", "A lower arrangement may exist. A fragment that is no step's reactant has seldom had such a start.", "Of 161 random states and tops on covered faces, a search twice as long from another seed found one lower by over 0.1 eV for 29 (18%), by 1.12 eV at most, and only a higher one for 25. It found one for 1 of the 2 that had none.", "In 14 random cases with no spin in the narrower cells, VASP's r²SCAN+rVV10 gave the saddles' heights over their two ends within 0.008 eV of this program's on average (1.0% of their mean size), and 0.04 eV at worst."], "outcome": "On the lowest proposed path DFT couldn't converge this step's saddle, so the barrier is only an estimate, which may be too high or too low. The top is no stationary point: DFT relaxed it with its reacting coordinates held where PET-MAD's path was highest, and with springs on any other bond within the adsorbate that was about to part. Its distances from the slab were held too, as a first relaxation slid away from that point or was otherwise unsound. ", "top_above_the_reactants_eV": {"clean": {"rev-vdW-DF2": 0.81, "r²SCAN+rVV10": 0.96, "optB88-vdW": 0.76, "RPBE": 0.65}}, "in_rev-vdW-DF2": {"apart": {"Co(CH2CHCH2)(CO)3*": "Co to 1 Co and 1 Si; C to 1 Co (×2)", "H*": "H to 1 Co and 1 Si"}, "at_the_top": {"bonds_to_the_slab_Å": {"Co1–Si(s)": [2.4, 2.71], "Co1–Co(s)": [2.47], "C14–Co(s)": [1.78], "H16–Co(s)": [1.71, 1.82]}, "own_bonds_Å": {"C2–C5": 1.4, "C5–C7": 1.37, "Co1–C10": 1.77, "C10–O11": 1.15, "Co1–C12": 1.75, "C12–O13": 1.16, "Co1–C14": 2.13, "C14–O15": 1.17}, "bader_charge_e": -0.48, "bader_charges_e": {"Co1": 0.43, "C2": -0.1, "C5": 0.01, "C7": -0.07, "C10": 0.92, "O11": -1.12, "C12": 0.91, "O13": -1.13, "C14": 0.76, "O15": -1.12}, "work_function_eV": {"the_layer_alone": 4.58, "with_it": 4.64}, "wavenumbers_cm-1": "113i 21 40 51 61 69 86 100 112 123 139 152 173 188 251 308 380 408 425 441 457 476 496 523 529 549 564 682 713 735 877 927 967 1016 1028 1224 1258 1380 1460 1523 1849 1959 1994 3040 3046 3068 3140 3159", "to_the_nearest_spectators_Å": ["H8–H(l) 2.32", "H6–H(l) 2.41", "Co1–H(l) 2.64"], "structure_Å": "Co1 0.00 0.00 1.92; C2 -0.13 1.76 3.85; H3 0.95 1.75 3.96; H4 -0.68 1.15 4.57; C5 -0.77 2.85 3.24; H6 -1.86 2.88 3.28; C7 -0.11 3.86 2.60; H8 0.98 3.87 2.56; H9 -0.62 4.78 2.31; C10 0.70 -1.30 2.90; O11 1.11 -2.16 3.55; C12 -1.62 -0.14 2.58; O13 -2.64 -0.25 3.10; C14 1.99 0.73 1.68; O15 2.72 1.10 2.52; H16 -0.04 3.37 0.62; Si(s) -0.22 -1.10 -0.55; Si(s) -0.74 1.43 0.13; Co(s) 1.51 0.40 0.00; Co(s) 0.77 2.98 -0.84; Co(s) -1.72 3.50 -0.07; H(l) 1.75 5.52 1.11; H(l) -2.66 3.71 1.16; H(l) -2.20 0.07 0.45"}}, "notes": ["Some of the clean face's values are from a cell of another width.", "Past the top further bonds part, to give Co(CO)2* + CH3CHCH2* + CO*, so the path doesn't end at the equation's products.", "The two faces' tops are bound in unlike ways, so their difference includes a change of path."], "doubts": ["Some of these results are doubtful; see the notes after them."], "notes_on_the_results": {"doubts": ["In rev-vdW-DF2 1 of 5 starts of Co(CH2CHCH2)(CO)3* didn't stay as they were. The lowest of those bonded to a spectator, or changed or pushed off one, 0.06 eV below the given state, which may be short-lived.", "Co(CH2CHCH2)(CO)3* on the clean face has a moment, but r²SCAN+rVV10 would make the whole slab a magnet. So that method ran without spin, and its energy includes rev-vdW-DF2's change with spin, of -0.00 eV.", "In rev-vdW-DF2 2 of 6 starts of Co(CH2CHCH2)(CO)3* on the clean face didn't stay as they were. The lowest of those became Co(CH2CHCH2)(CO)2* + CO*, 0.00 eV below the given state, which may be short-lived.", "On the clean face, past the top the new bond has formed, but the products are still joined. DFT didn't follow the rest of the way, so the barrier may be too low."]}, "run_times": ["a search for a fragment's layers with the learned potential PET-MAD (165 atoms): 6,448 s on 16 vCPUs (Intel Xeon).", "anneals by molecular dynamics, and relaxations with a learned potential, and not DFT (152 atoms): 93 s on one shared H100.", "relaxations with a learned potential, and not DFT (152 atoms): 2 s on one shared H100.", "rev-vdW-DF2 relaxation of a slab in our DFT code, 4 runs (152 atoms): 98 to 201 s each on 16 vCPUs (AMD EPYC).", "rev-vdW-DF2 single point on a slab in our DFT code, with a search for lower electronic states, 4 runs (152 to 168 atoms): 52 to 1,396 s each on 16 vCPUs (AMD EPYC, Intel Xeon).", "a search for a fragment's poses with the learned potential PET-MAD (143 atoms): 3,067 s on 16 vCPUs (AMD EPYC).", "a search for a step's saddles with the learned potential PET-MAD, 2 runs (144 to 168 atoms): 2,993 to 15,922 s each on 16 vCPUs (Intel Xeon).", "a search for a fragment's poses among spectators with the learned potential PET-MAD (167 atoms): 1,666 s on 16 vCPUs (AMD EPYC).", "rev-vdW-DF2 search for a saddle and its ends in our DFT code, with the learned potential PET-MAD choosing the steps (168 atoms): 10,867 s on 16 vCPUs (AMD EPYC).", "r²SCAN+rVV10 single point on a slab in our DFT code, with a search for lower electronic states, 2 runs (152 to 168 atoms): 201 to 876 s each on 16 vCPUs (AMD EPYC, Intel Xeon).", "optB88-vdW single point on a slab in our DFT code, with a search for lower electronic states, 2 runs (152 to 168 atoms): 39 to 89 s each on 16 vCPUs (AMD EPYC, Intel Xeon).", "RPBE single point on a slab in our DFT code, with a search for lower electronic states, 2 runs (152 to 168 atoms): 28 to 99 s each on 16 vCPUs (AMD EPYC, Intel Xeon).", "rev-vdW-DF2 relaxation of a held top in our DFT code, with the learned potential PET-MAD choosing the steps (168 atoms): 125 s on 16 vCPUs (AMD EPYC).", "rev-vdW-DF2 force constants of an adsorbate by finite differences in our DFT code, 3 runs (168 atoms): 1,114 to 1,268 s each on 16 vCPUs (AMD EPYC, Intel Xeon)."]}